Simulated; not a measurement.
{"formula": "BaZr4(PO4)6", "space_group": "R-3", "property": "point defect", "of": {"defect": "Mn on Zr's site", "site_is_one_of": [["Zr", "6c", 0, 0, 0.1509], ["Zr", "6c", 0, 0, 0.3522]]}, "method": {"name": "r²SCAN supercell at one k-point, searched from several starting structures in PBEsol, corrected for its size, and set against HSE06's band edges", "program": "VASP 6.6.1, with our DFT code for the band edges and the permittivity, and pydefect 0.10.1 for the correction", "known_error": "Twenty-nine levels of Ti to Cu, nearly all in tetrahedral semiconductors, were 0.2 eV from measured ones on average, but both in gaps of over 3.5 eV were 0.8 too high; formation energies were 0.5 eV off for Schottky and Frenkel pairs, nearly all in halides, and a like calculation of neutral oxygen vacancies was 0.8 eV off."}, "notes": ["Charges from +3 to −3 were calculated, in a supercell of 105 atoms whose images lie 9.5 Å apart. There, at one mean-value k-point, away from Γ, VASP relaxed 42 defect structures with PBEsol, and then, with r²SCAN, the best at each charge that the defect held. A relaxation stops, often at its first step in the second functional, once it is predicted to gain under 4 meV more in the first or 8 meV in the second, and that gain is counted. One that runs out of steps may have up to 50 meV left. The size correction (after Kumagai and Oba) uses a static permittivity of 9.3 to 12.1 by axis.", "Only the nearest neighbours are listed, so longer bonds may be left out.", "The remaining notes are on the crystal's structure and ground state.", "The gap in r²SCAN is typically 20 to 30% too narrow, by our tests."], "caution": "Some of these results are doubtful; see the notes after them.", "values": {"stable_charges": null, "transition_levels": null, "formation_energy_with_fermi_level_at_valence_band_top_eV": null, "formation_energy_with_fermi_level_in_mid_gap_eV": null}, "structure": {"cell": {"a": 8.673, "c": 24.121}, "sites": [["Ba", "3a", 0, 0, 0], ["Zr", "6c", 0, 0, 0.1509], ["Zr", "6c", 0, 0, 0.3522], ["P", "18f", 0.0049, 0.2885, 0.7483], ["O", "18f", -0.0201, 0.1818, 0.8013], ["O", "18f", -0.0047, 0.8129, 0.9073], ["O", "18f", 0.0733, 0.223, 0.7002], ["O", "18f", 0.0573, 0.2194, 0.3989]], "relaxed_in": "r²SCAN", "starting_structure": "a measured one from the Crystallography Open Database"}, "ground_state": {"method": "r²SCAN", "program": "our DFT code", "energy_above_hull_meV_per_atom": 0, "magnetic_order": "none"}, "notes_on_the_results": {"notes": ["The band edges are HSE06's, by our DFT code, 6.4 eV apart. Aligned by the mean electrostatic potential, HSE06's valence-band top lies 0.82 eV below r²SCAN's, and its conduction-band bottom 0.37 eV above r²SCAN's, whose gap is 5.24 eV with the supercell's settings. Unless it is said below, a deep level stays put while those edges move, so its depth changes by that edge's shift.", "The defect's levels aren't settled, since at a charge of +2 a run didn't finish or didn't settle.", "The study goes on without counting those runs of the defect, so none of the numbers below is settled. As the Fermi level rises through the gap, the defect's charge goes from +2 to +1, then 0, then −1, then −2. (+2/+1) lies 0.60 eV above the valence-band top and 5.83 eV below the conduction-band bottom. (+1/0) lies 0.86 eV above the valence-band top and 5.57 eV below the conduction-band bottom. (0/−1) lies 2.71 eV above the valence-band top and 3.72 eV below the conduction-band bottom. (−1/−2) lies 3.71 eV above the valence-band top and 2.72 eV below the conduction-band bottom.", "At a charge of +2, with five unpaired electrons and 57% of the atoms' spin on one Mn, it has 6 O at 1.88 to 1.95 Å, where Zr had 6 O at 2.05 to 2.12 Å. At a charge of +1, with four unpaired electrons and 72% of the atoms' spin on one Mn, it has 6 O at 1.90 to 1.94 Å, where Zr had 6 O at 2.05 to 2.12 Å. At a charge of 0, with three unpaired electrons and 94% of the atoms' spin on one Mn, it has 6 O at 1.91 to 1.94 Å, where Zr had 6 O at 2.05 to 2.12 Å. At a charge of −1, with four unpaired electrons and 95% of the atoms' spin on one Mn, it has 6 O at 1.95 to 2.24 Å, where Zr had 6 O at 2.05 to 2.12 Å. At a charge of −2, with five unpaired electrons and 97% of the atoms' spin on one Mn, it has 6 O at 2.10 to 2.28 Å, where Zr had 6 O at 2.05 to 2.12 Å.", "Formation energy, not settled: 0.72 eV with the Fermi level in mid-gap (−0.24 eV at the valence-band top and −5.22 eV at the conduction-band bottom), under the conditions of growth that favour the defect most, with chemical potentials, counted from the elements at 0 K, of −3.82 eV for Mn and −9.74 eV for Zr, in equilibrium with solid ZrP₂O₇ (structure by analogy), solid MnO₂ from the Materials Project and solid BaMn(PO₄)₂ from OQMD. Where the energy is below zero, the defect would form until it had moved the Fermi level.", "At a charge of −2 the defect can capture a hole from the valence-band top, which frees 3.71 eV. Its luminescence isn't settled, since its levels aren't, so these numbers are only for information. The atoms then move, by 7.1 amu^½ Å in mass-weighted distance, and give 1.44 eV to phonons, so the emission peaks at 2.27 eV. Of that relaxation, 0.38 eV is the correction for the cell's size, mostly for the ions' polarisation beyond it. The motion and its forces are only those within the cell. By the forces that set off that motion, the phonons' mean energy is 70 meV, and so the Huang–Rhys factor is 21. That makes the band 0.75 eV wide at half its height in the cold, and 0.80 eV at 300 K. The two states' parabolas cross 0.89 eV up, which is the classical barrier to capture without light. Any error in HSE06's gap passes into these energies.", "At a charge of +3, +2 and −3 at least one starting structure didn't settle, or rearranged the whole cell, and is left out. It didn't settle on every site, so a lower one may have been missed. Where Mn has a partly filled d or f shell, its levels are less sure, since r²SCAN misplaces such a shell. The spin isn't settled, since with two unpaired electrons the charge of +1 lies only about 0.05 eV higher than with four. At a charge of +3 a state with four unpaired electrons lay lowest in PBEsol, but had some of its charge in a band. So the one that was kept, with no unpaired electrons, may be an excited state, and that charge more stable than it seems."]}, "run_times": {"this_property": ["Our DFT code, r²SCAN single point (35 atoms, 25 k-points): 15 s on 4 vCPUs (AMD EPYC).", "Our DFT code, HSE06 single point with band energies (35 atoms, 16 k-points, bands at 2 k-points): 2.0 min on 16 vCPUs (AMD EPYC).", "Our DFT code, r²SCAN single point with band energies (35 atoms, 50 k-points, bands at 4 k-points): 12 s on 16 vCPUs (AMD EPYC).", "Our DFT code, r²SCAN DFPT Γ-point phonons, permittivity and Born charges with their ground state (35 atoms, 25 k-points, further k-points of its own for the field's response): 83 s on 16 vCPUs (AMD EPYC).", "pydefect, finite-size charge corrections, 43 runs: 2 to 5 s each on 4 vCPUs, summing to 1.9 min.", "Its runs, timed or not, include those on the perfect crystal, and any on an element, but not those behind its hull of competing phases."]}}